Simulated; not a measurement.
{"formula": "InGa3O6", "space_group": "Cm", "property": "Raman spectrum", "method": {"name": "harmonic modes at Γ, from force constants, Born charges and Raman tensors by perturbation theory in r²SCAN, with Placzek's formula for a powder's areas at 532 nm and 300 K, off resonance", "program": "The DFT code, with our own scripts for the modes, their symmetries and their areas", "known_error": "In our tests on 40 insulators, half of 110 measured Raman lines were met within 1.4%, and nine in ten within 7%; the line of largest area was the one that is measured strongest in 8 of 10 crystals (whose spectra we took from memory), and no efficiency was set against a measured one."}, "notes": ["Strongest means of largest area. Widths aren't calculated, and a narrow line may stand taller.", "Only a few kinds of bond are examined in naming a mode's motion, so it may also stretch others.", "The remaining notes are on the crystal's structure and ground state.", "The gap of an oxide of Zn, Cd, In or tetravalent Sn in r²SCAN is often half the real one."], "caution": "Some of these results are doubtful; see the notes after them.", "values": {"lines_allowed_by_symmetry": 27, "strongest_line_cm-1": 220, "strongest_line_percent_of_area": 27, "strongest_line_efficiency_1e-9_per_cm_per_sr": 96, "total_efficiency_1e-9_per_cm_per_sr": 350, "lines": [{"frequency_cm-1": 94, "symmetry": "A′", "area_percent_of_strongest": 91, "kinetic_energy_and_motion": "Ga 50%, O 44%"}, {"frequency_cm-1": 102, "symmetry": "A″", "area_percent_of_strongest": 20, "kinetic_energy_and_motion": "In 55%, Ga 34%"}, {"frequency_cm-1": 125, "symmetry": "A″", "area_percent_of_strongest": 4, "kinetic_energy_and_motion": "Ga 75%, O 21%"}, {"frequency_cm-1": 137, "symmetry": "A′", "area_percent_of_strongest": 7, "kinetic_energy_and_motion": "Ga 40%, O 34%, In 26%"}, {"frequency_cm-1": 146, "symmetry": "A″", "area_percent_of_strongest": 1, "kinetic_energy_and_motion": "Ga 88%"}, {"frequency_cm-1": 146, "symmetry": "A′", "area_percent_of_strongest": 4, "kinetic_energy_and_motion": "Ga 70%, O 17%"}, {"frequency_cm-1": 202, "symmetry": "A′", "area_percent_of_strongest": 16, "kinetic_energy_and_motion": "O 51%, Ga 38%"}, {"frequency_cm-1": 220, "symmetry": "A′", "area_percent_of_strongest": 100, "kinetic_energy_and_motion": "Ga 42%, O 42%, In 16%"}, {"frequency_cm-1": 235, "symmetry": "A′", "area_percent_of_strongest": 5, "kinetic_energy_and_motion": "O 36%, In 33%, Ga 31%"}, {"frequency_cm-1": 246, "symmetry": "A″", "area_percent_of_strongest": 4, "kinetic_energy_and_motion": "O 82%, Ga 17%"}, {"frequency_cm-1": 267, "symmetry": "A′", "area_percent_of_strongest": 12, "kinetic_energy_and_motion": "O 59%, Ga 39%"}, {"frequency_cm-1": 309, "symmetry": "A′", "area_percent_of_strongest": 4, "kinetic_energy_and_motion": "O 48%, Ga 30%, In 22%"}, {"frequency_cm-1": 332, "symmetry": "A′", "area_percent_of_strongest": 11, "kinetic_energy_and_motion": "Ga 65%, O 24%"}, {"frequency_cm-1": 349, "symmetry": "A″", "area_percent_of_strongest": 13, "kinetic_energy_and_motion": "O 96%"}, {"frequency_cm-1": 375, "symmetry": "A′", "area_percent_of_strongest": 9, "kinetic_energy_and_motion": "O 69%, Ga 30%"}, {"frequency_cm-1": 397, "symmetry": "A″", "area_percent_of_strongest": 2, "kinetic_energy_and_motion": "O 88%"}, {"frequency_cm-1": 429, "symmetry": "A′", "area_percent_of_strongest": 2, "kinetic_energy_and_motion": "O 96%"}, {"frequency_cm-1": 469, "symmetry": "A′", "area_percent_of_strongest": 4, "kinetic_energy_and_motion": "O 82%, Ga 17%; stretches Ga–O"}, {"frequency_cm-1": 496, "symmetry": "A″", "area_percent_of_strongest": 1, "kinetic_energy_and_motion": "O 87%; stretches Ga–O"}, {"frequency_cm-1": 525, "symmetry": "A′", "area_percent_of_strongest": "<1", "kinetic_energy_and_motion": "O 88%; stretches Ga–O"}, {"frequency_cm-1": 565, "symmetry": "A″", "area_percent_of_strongest": 1, "kinetic_energy_and_motion": "O 93%; stretches Ga–O"}, {"frequency_cm-1": 619, "symmetry": "A′", "area_percent_of_strongest": 6, "kinetic_energy_and_motion": "O 93%; stretches Ga–O"}, {"frequency_cm-1": 644, "symmetry": "A′", "area_percent_of_strongest": 29, "kinetic_energy_and_motion": "O 93%; stretches Ga–O"}, {"frequency_cm-1": 685, "symmetry": "A″", "area_percent_of_strongest": 3, "kinetic_energy_and_motion": "O 87%; stretches Ga–O"}, {"frequency_cm-1": 690, "symmetry": "A′", "area_percent_of_strongest": 3, "kinetic_energy_and_motion": "O 94%; stretches Ga–O"}, {"frequency_cm-1": 711, "symmetry": "A′", "area_percent_of_strongest": 2, "kinetic_energy_and_motion": "O 94%; stretches Ga–O"}, {"frequency_cm-1": 769, "symmetry": "A′", "area_percent_of_strongest": 15, "kinetic_energy_and_motion": "O 91%; stretches Ga–O"}], "optical_modes_by_where_symmetry_allows_them": {"Raman and infrared": "18A′ + 9A″"}, "mean_electronic_permittivity": 3.88}, "structure": {"cell": {"a": 11.506, "b": 3.174, "c": 6.763, "beta": 109.02}, "sites": [["In", "2a", 0, 0, 0], ["Ga", "2a", 0.2506, 0, 0.656], ["Ga", "2a", 0.4943, 0, 0.5226], ["Ga", "2a", 0.7876, 0, 0.2452], ["O", "2a", 0.3602, 0, 0.9164], ["O", "2a", 0.3065, 0, 0.4133], ["O", "2a", 0.6669, 0, 0.5822], ["O", "2a", 0.6329, 0, 0.074], ["O", "2a", 0.9572, 0, 0.291], ["O", "2a", 0.9924, 0, 0.6826]], "relaxed_in": "r²SCAN", "starting_structure": "a calculated one from the Alexandria database"}, "ground_state": {"method": "r²SCAN", "program": "dft", "energy_above_hull_meV_per_atom": 96, "magnetic_order": "none"}, "notes_on_the_results": {"notes": ["The line at 94 cm⁻¹ is 91% as strong as the strongest, so a small error could make them change places.", "In the vibration at 220 cm⁻¹, with the largest move of an atom taken as 0.1 Å, the first-order changes of length include 0.00 to +0.06 Å for Ga–O (1.78 to 2.04 Å long, and changing most at 1.95) and −0.04 to +0.04 Å for In–O (2.12 to 2.20 Å long, and changing most at 2.12).", "For the three strongest lines, the sites with at least 15% of the kinetic energy are: Ga2 (19%) and In (16%) in the A′ line at 220 cm⁻¹; Ga3 (30%) and O6 (24%) in the A′ line at 94 cm⁻¹; O5 (55%), O2 (21%) and O3 (15%) in the A′ line at 644 cm⁻¹. An element's sites are numbered in the structure's order.", "With a least direct gap of only 2.51 eV in r²SCAN, the Raman strengths are rough, and in our test a gap of 1.2 eV gave ZnO the wrong strongest line. They grow fast as a gap narrows, so any error in the gap shows in them, and a laser of 2.33 eV that is near the real gap, or above it, gives other strengths, by resonance.", "Polar modes are given at their transverse frequencies, with only the Raman area that is scattered within about 15 cm⁻¹ of those. Their longitudinal and oblique waves scatter at other frequencies, up to 811 cm⁻¹, and are left out of the lines, the total and the shares.", "A separate calculation of its harmonic spectrum, by frozen waves, found no imaginary mode at its own wavevectors.", "The remaining notes are on the crystal's structure and ground state.", "The crystal's relaxation moved far from the starting structure."]}, "run_times": {"this_property": ["r²SCAN DFPT Γ-point phonons, permittivity and Born charges with their ground state (10 atoms, 135 k-points, further k-points of its own for the field's response): 41 s on 16 vCPUs (AMD EPYC).", "r²SCAN DFPT Raman tensors and χ⁽²⁾ with their ground state (10 atoms, 196 k-points, 500-point k-mesh for the density and further k-points of its own for the field's response): 1.7 min on 16 vCPUs (AMD EPYC).", "Together these used 38 vCPU-minutes."]}}